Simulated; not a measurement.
{"formula": "Y3BiO7", "space_group": "P-1", "property": "Seebeck coefficient against doping and temperature", "of": {"carriers": "electrons"}, "method": {"name": "Boltzmann equation at a constant relaxation time, on HSE06's bands with spin–orbit coupling, as our own script fitted them to its levels and r²SCAN's", "program": "The DFT code and BoltzTraP2 26.3.1"}, "notes": ["BoltzTraP2 interpolated the bands from 190 k-points that symmetry leaves distinct, and misses further points near the edges by about 2 meV.", "Each mass is that of one parabolic band with as many electrons and the same conductivity or Seebeck coefficient.", "The values without an axis are for grains of all orientations side by side. In so low a symmetry the axes are the conductivity's principal ones, which are found anew at each doping and temperature.", "While one sign of carrier conducts, the coefficient depends on how the relaxation time changes with energy, and not on its length. The second set of values has scattering in proportion to the density of states, which in doped crystals missed measurements by more, nearly always falling short, and sometimes had the wrong sign.", "The highest power factor is sought among the dopings of 10¹⁷ to 10²¹ per cm³ that give the coefficient the carriers' own sign, and leave the Fermi level within 0.5 eV of the gap.", "Doping only moves the Fermi level in the static crystal's bands, which is crude at 10²¹ per cm³. Phonon drag and polarons are left out, and whether the crystal can be so doped or so heated isn't calculated.", "The remaining notes are on the crystal's structure and ground state.", "The gap in r²SCAN is typically 20 to 30% too narrow, by our tests."], "caution": "Some of these results are doubtful; see the notes after them.", "values": {"net_doping_per_cm3": [1e+18, 1e+19, 1e+20, 1e+21], "seebeck_coefficient_microvolt_per_K": {"300 K": [-457, -263, -101, -24], "600 K": [-552, -355, -172, -48], "900 K": [-610, -412, -222, -68]}, "seebeck_coefficient_with_scattering_by_density_of_states_microvolt_per_K": {"300 K": [-401, -210, -58, 27], "600 K": [-490, -293, -112, 23], "900 K": [-542, -345, -154, 5]}, "seebeck_coefficient_by_axis_microvolt_per_K": {"best conducting": {"300 K": [-458, -264, -101, -39], "600 K": [-552, -355, -170, -73], "900 K": [-606, -409, -219, -93]}, "second": {"300 K": [-459, -265, -103, -16], "600 K": [-558, -362, -180, -33], "900 K": [-623, -425, -235, -53]}, "third": {"300 K": [-455, -261, -97, -10], "600 K": [-545, -348, -164, -24], "900 K": [-597, -399, -207, -41]}}, "conductivity_over_relaxation_time_1e18_per_ohm_m_s": {"300 K": [0.035, 0.34, 3.1, 17], "600 K": [0.03, 0.3, 2.8, 15], "900 K": [0.024, 0.24, 2.3, 13]}, "conductivity_over_relaxation_time_by_axis_1e18_per_ohm_m_s": {"best conducting": {"300 K": [0.041, 0.41, 3.7, 21], "600 K": [0.036, 0.35, 3.3, 20], "900 K": [0.029, 0.28, 2.6, 18]}, "second": {"300 K": [0.035, 0.34, 3.2, 19], "600 K": [0.031, 0.3, 2.9, 17], "900 K": [0.026, 0.26, 2.5, 14]}, "third": {"300 K": [0.029, 0.28, 2.5, 11], "600 K": [0.024, 0.24, 2.2, 9.8], "900 K": [0.019, 0.19, 1.7, 8.3]}}, "fermi_level_above_the_conduction_band_bottom_eV": {"300 K": [-0.07, -0.01, 0.09, 0.33], "600 K": [-0.21, -0.08, 0.06, 0.31], "900 K": [-0.37, -0.19, 0.01, 0.28]}, "conductivity_mass_in_electron_masses": {"300 K": [0.81, 0.82, 0.9, 1.6], "600 K": [0.94, 0.94, 1.0, 1.8], "900 K": [1.2, 1.2, 1.2, 2.1]}, "seebeck_mass_in_electron_masses": {"300 K": [0.76, 0.76, 0.78, 0.81], "600 K": [0.79, 0.79, 0.81, 0.81], "900 K": [0.82, 0.82, 0.83, 0.78]}, "highest_power_factor_over_relaxation_time_1e10_W_per_m_K2_s": {"300 K": 3.3, "600 K": 8.3, "900 K": 12}, "doping_at_that_power_factor_per_cm3": {"300 K": 5e+19, "600 K": 1e+20, "900 K": 2e+20}, "seebeck_coefficient_at_that_power_factor_microvolt_per_K": {"300 K": -137, "600 K": -151, "900 K": -167}, "gap_of_these_bands_eV": 3.09}, "structure": {"cell": {"a": 6.497, "b": 6.488, "c": 7.643, "alpha": 73.1, "beta": 89.69, "gamma": 81.3}, "sites": [["Y", "2i", 0.2651, 0.4768, 0.3869], ["Y", "2i", 0.271, 0.4629, 0.8827], ["Y", "2i", 0.462, 0.9944, 0.2516], ["Bi", "1a", 0, 0, 0], ["Bi", "1b", 0, 0, 0.5], ["O", "2i", 0.0672, 0.6517, 0.6206], ["O", "2i", 0.0741, 0.6708, 0.0366], ["O", "2i", 0.1209, 0.9013, 0.2754], ["O", "2i", 0.2964, 0.0712, 0.5145], ["O", "2i", 0.2996, 0.0759, 0.9517], ["O", "2i", 0.4436, 0.3515, 0.1671], ["O", "2i", 0.4545, 0.3624, 0.6555]], "relaxed_in": "r²SCAN", "starting_structure": "a guess, made by putting other elements into another crystal's structure, and relaxing or resizing it with learned potentials"}, "ground_state": {"method": "r²SCAN", "program": "dft", "energy_above_hull_meV_per_atom": 0, "magnetic_order": "none"}, "notes_on_the_results": {"notes": ["The bands are r²SCAN's, corrected by a fit to HSE06's own levels at 40 k-points. Near the edges the fit misses a point that is left out of it by about 8 meV, on average.", "The bands have a gap of 3.09 eV, against a gap of 2.13 eV in r²SCAN with spin–orbit coupling.", "Within 0.3 eV of their bottom, the conduction bands have minima at Γ (one valley).", "The remaining notes are on the crystal's structure and ground state.", "Learned potentials relaxed some other structures of this formula and put them higher, and DFT didn't calculate them, so one may still be lower."], "on_the_method": {"known_error": "In our only tests with gaps over 1 eV in r²SCAN, on three oxides and TiCoSb, whose gaps reach 2.2 eV, it fell short of all 14 measured coefficients, typically by a third."}}, "run_times": {"this_property": ["r²SCAN+SOC single point with band energies, 5 runs (22 atoms, 36 k-points): from 21 s (bands at 17 k-points) to 1.8 min (bands at 72 k-points) on 16 vCPUs (AMD EPYC), summing to 4.6 min.", "Gaussian-process model of a hybrid's correction to the bands, 3 runs: 2 s each on 4 vCPUs (AMD EPYC), summing to 6 s.", "HSE06+SOC single point with band energies, 4 runs (22 atoms, 18 k-points, light settings): from 97 s (bands at 6 k-points) to 2.8 min (bands at 9 k-points) on 32 vCPUs (AMD EPYC), summing to 8.5 min.", "BoltzTraP2, band interpolation and Boltzmann transport (22 atoms, 15 bands, 190 irreducible k-points): 3 s on 4 vCPUs (AMD EPYC).", "BoltzTraP2, band interpolation and search for valleys (22 atoms, 15 bands, 190 irreducible k-points): 2 s on 4 vCPUs (AMD EPYC).", "Together these used 5.8 vCPU-hours."]}}